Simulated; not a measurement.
{"formula": "CaTiF5", "space_group": "C2/c", "property": "surface energy and band edges", "of": {"face": "(0 0 1)", "terminations": ["F, with F at 0.61 Å and Ti at 0.83 Å beneath it as cut", "CaF, with F at 0.91 Å beneath it as cut"]}, "method": {"name": "r²SCAN+U (U = 1.4 eV on Ti) on a slab", "program": "dft"}, "notes": ["The cut breaks 10.0 Ca–F (2.23 to 2.44 Å) and 3.3 Ti–F (2.02 Å) bonds per nm², for the two new faces together.", "The slab's two sides differ, so its energy and stress are their means, and any pair of numbers is in the order of the terminations.", "With a U, the d or f electrons at a face may have several states, and no other was sought.", "The slab is bare and stoichiometric. A learned potential (PET-OMat) chose its cut.", "The remaining notes are on the crystal's structure and ground state.", "In our tests on five chlorides and bromides, the gap in r²SCAN with a U was up to 1.5 eV too narrow. We have tested no fluoride, whose gap may be several eV too narrow.", "r²SCAN+U can choose the wrong magnetic order, or give one to a crystal that really has none.", "A U can give moments to a compound with one d electron that really has none, as it does the metal SrVO₃, and VO₂, whose ions really pair."], "caution": "Some of these results are doubtful; see the notes after them.", "structure": {"cell": {"a": 9.088, "b": 6.613, "c": 7.679, "beta": 114.88}, "sites": [["Ca", "4e", 0, 0.4579, 0.25], ["Ti", "4a", 0, 0, 0], ["F", "4e", 0, 0.0966, 0.25], ["F", "8f", 0.0115, 0.3013, 0.9688], ["F", "8f", 0.2295, 0.021, 0.6191]], "relaxed_in": "r²SCAN+U (U = 1.4 eV on Ti)", "starting_structure": "a measured one from the Crystallography Open Database", "slab": {"atoms": 42, "thickness_A": 20.9, "surface_cell": {"a": 5.62, "b": 5.62, "gamma": 107.9}}}, "values": {"mean_surface_energy_J_per_m2": null, "ionisation_energy_eV": null, "electron_affinity_eV": null}, "ground_state": {"method": "r²SCAN+U", "program": "dft", "energy_above_hull_meV_per_atom": 0, "magnetic_order": "ferromagnetic", "kind_of_order_is_decided_in_this_method": false}, "notes_on_the_results": {"notes": ["As cut, the slab has an electric field inside, from a polar cut or from charge that passes between its sides, and it wasn't relaxed. Another termination of this face needn't have one. Such a field tilts a slab's levels, and makes its energy depend on its thickness. So its figures are unreliable, and none is given as a value.", "The remaining notes are on the crystal's structure and ground state.", "The magnetic order is undecided, since the lowest states are too close to rank with confidence."], "on_the_method": {"known_error": "None applies, since it gives no value."}}, "run_times": {"this_property": ["The learned potential PET-OMat, first guess at the structure, which DFT may not use (14 atoms): 8 s on 4 vCPUs (AMD EPYC).", "The learned potential PET-OMat, screening and relaxations of candidate slabs, 4 runs: from 1.9 min (at most 96 atoms, 1 face) to 8.6 min (at most 96 atoms, 15 faces) on 16 vCPUs (AMD EPYC), summing to 17 min.", "r²SCAN+U relaxation in a fixed cell, 9 runs (spin-polarised): from 13 s (14 atoms, 60 k-points, 5 steps) to 7.8 min (56 atoms, 6 k-points, cell with vacuum, 21 steps) on 16 vCPUs, summing to 30 min.", "r²SCAN+U single point, 3 runs (14 atoms, spin-polarised): from 19 s (4×4×4 k-mesh) to 26 s (64 k-points) on 4 vCPUs (Intel Xeon), summing to 67 s.", "r²SCAN+U single point, 14 runs (spin-polarised): from 26 s (28 atoms, 6 k-points, cell with vacuum) to 18 min (42 atoms, 100 k-points, cell with vacuum) on 16 vCPUs, summing to 35 min.", "r²SCAN+U single point with band energies, 3 runs (spin-polarised, cell with vacuum): from 2.7 min (84 atoms, 8 k-points, bands at 22 k-points) to 6.9 min (84 atoms, 12 k-points, bands at 17 k-points) on 16 vCPUs, summing to 14 min.", "r²SCAN+U single point with band energies (14 atoms, 45 k-points, bands at 1 k-point, spin-polarised): 15 s on 4 vCPUs (Intel Xeon).", "HSE06 single point with band energies (14 atoms, 45 k-points, bands at 1 k-point, spin-polarised): 35 s on 16 vCPUs (Intel Xeon).", "HSE06 single point, 3 runs (spin-polarised, cell with vacuum): from 9.2 min (28 atoms, 6 k-points) to 71 min (56 atoms, 6 k-points) on 16 vCPUs (AMD EPYC), summing to 2.0 h.", "Together these used 58 vCPU-hours.", "These runs were for 4 cuts of its faces together."]}}